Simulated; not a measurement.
{"formula": "Li3PaV2S6", "space_group": "C2/m", "property": "relaxed structure and formation energy", "method": {"name": "r²SCAN", "program": "dft", "known_error": "On compounds of Pa to Cm in our tests, with or without rVV10, it missed over 50 measured formation enthalpies by 0.07 to 0.08 eV per atom and 147 volumes by 2.2% on average. Its competing phases and elements may have used any of our builds. Put on one zero, their energies agreed within 0.13 meV per atom in nine of ten, but about one magnetic run in fifty ended in another state."}, "notes": ["The values with spin–orbit coupling rest on a further run, with no atom moved and the spins started along c. All the others leave it out. With Pa to Cm we haven't tested the coupling's effect on the formation energy against measurement, and it can differ much between functionals and between programs.", "The hull is built from a list of measured and predicted phases of these elements, in the same method. Most of those were relaxed by a learned potential and then loosely by DFT, which in a few left the potential's cell as it was.", "In our tests the cohesive energies of 22 transition metals missed by 0.4 eV per atom on average, and a compound carries its elements' errors in proportion.", "In our tests the cohesive energies of Th to Cm missed by up to 1 eV per atom.", "A label such as Li1 counts that element's sites, in the structure's order.", "Our list of phases has no other structure of this formula, so none was compared.", "Few compounds of Pa have been made, so a missing competing phase is likelier than usual.", "Protactinium has no stable isotope, so this crystal is radioactive.", "With spin–orbit coupling a gap in r²SCAN is usually too narrow, so it needn't be nearer the real one than the gap without.", "r²SCAN can choose the wrong magnetic order, or give one to a crystal that really has none."], "caution": "Some of these results are doubtful; see the notes after them.", "structure": {"cell": {"a": 6.267, "b": 10.852, "c": 6.542, "beta": 108.53}, "sites": [["Li", "2a", 0, 0, 0], ["Li", "4g", 0, 0.3322, 0], ["Pa", "2d", 0, 0.5, 0.5], ["V", "4h", 0, 0.1665, 0.5], ["S", "4i", 0.232, 0, 0.7417], ["S", "8j", 0.2459, 0.1742, 0.2595]], "relaxed_in": "r²SCAN", "before_relaxation": {"source": "a calculated one from the Alexandria database", "space_group": "C2/m", "cell": {"a": 6.228, "b": 10.356, "c": 6.616, "beta": 107.04}, "sites": [["Li", "2a", 0, 0, 0], ["Li", "4g", 0, 0.3302, 0], ["Pa", "2d", 0, 0.5, 0.5], ["V", "4h", 0, 0.1326, 0.5], ["S", "4i", 0.2408, 0, 0.7611], ["S", "8j", 0.2399, 0.1804, 0.2704]]}}, "values": {"formation_energy_eV_per_atom": -1.61, "energy_above_hull_meV_per_atom": 0, "cohesive_energy_eV_per_atom": 4.79, "band_gap_eV": 1.25, "gap_is_direct": false, "least_direct_gap_eV": 1.27, "density_g_per_cm3": 4.3, "volume_Å3_per_atom": 17.57, "magnetic_order": "antiferromagnetic", "kind_of_order_is_decided_in_this_method": true, "net_moment_μB_per_formula_unit": 0.0, "formation_energy_with_spin_orbit_eV_per_atom": -1.615, "band_gap_with_spin_orbit_eV": 1.08, "dimensions_of_bonding": 3, "is_polar": false, "nearest_neighbours_Å": {"V–S": 2.53, "Li–S": 2.56, "Pa–S": 2.64}, "neighbours": {"Li1": "6 S (2 at 2.56 and 4 at 2.68 Å) [LiS₆ octahedron, angles 85 to 95°]", "Li2": "6 S (2 at 2.56, 2 at 2.67 and 2 at 2.68 Å) [LiS₆ octahedron, angles 85 to 96°]", "Pa": "6 S (4 at 2.64 and 2 at 2.65 Å) [PaS₆ octahedron]", "V": "6 S at 2.53 Å [VS₆ octahedron]", "S1": "2 V at 2.53 Å, 3 Li (1 at 2.56 and 2 at 2.68 Å) and 1 Pa at 2.65 Å", "S2": "2 V at 2.53 Å, 3 Li (1 at 2.56, 1 at 2.67 and 1 at 2.68 Å) and 1 Pa at 2.64 Å"}, "shortest_distances_of_other_pairs_Å": {"Li–Li": 3.61, "V–V": 3.61, "Pa–V": 3.62, "Li–V": 3.73, "Li–Pa": 3.74}, "lowest_mixture_of_other_formulas": [{"formula": "Li3PaS4", "space_group": "P2/c", "share_of_atoms": 0.667, "formation_energy_eV_per_atom": -1.694, "structure_is_from": "Alexandria"}, {"formula": "VS", "space_group": "P6_3/mmc", "share_of_atoms": 0.333, "formation_energy_eV_per_atom": -1.319, "structure_is_from": "the Materials Project"}], "energy_above_that_mixture_meV_per_atom": -41}, "notes_on_the_results": {"notes": ["DFT reaches this structure both by itself and after a learned potential has taken the relaxation's first steps. No distortion of lower symmetry was looked for, except any that an order of spins or orbitals brings, so the crystal may be unstable against one.", "Through its 6 S, each Li shares edges with 6 Li, 2 Pa and 4 V, and corners with 2 Pa and 4 V. Through its 6 S, Pa shares edges with 6 Li and 6 V, and corners with 6 Li. Through its 6 S, V shares edges with 6 Li, 3 Pa and 3 V, and corners with 6 Li.", "The formation energy is relative to bcc Li, tetragonal Pa, bcc V and orthorhombic S₈.", "The band gap is indirect, from a point near k = (0.27, 0, 0.19) to the zone-boundary point k = (0, 1, 0.5). The least direct gap lies at a point near k = (0.23, 0, 0.25). Here k is in the reciprocal axes of the conventional cell.", "Without a U, the gap in r²SCAN of a compound with moments on an open d shell can be several times too narrow."]}, "run_times": {"relaxation_and_ground_state": ["The learned potential PET-OMat, first guess at the structure, which DFT may not use (12 atoms): 10 s on 4 vCPUs (Intel Xeon).", "r²SCAN single point, 14 runs (12 atoms): from 10 s (100 k-points, light settings) to 64 s (100 k-points, spin-polarised, light settings) on 4 vCPUs (Intel Xeon), summing to 5.2 min.", "r²SCAN single point, 48 runs (spin-polarised): from 9 s (12 atoms, 128 k-points, light settings) to 55 s (24 atoms, 120 k-points, light settings) on 16 vCPUs, summing to 16 min.", "r²SCAN relaxation, 10 runs (spin-polarised): from 12 s (12 atoms, 84 k-points, 4 steps) to 36 s (24 atoms, 30 k-points, 7 steps) on 16 vCPUs (Intel Xeon), summing to 3.6 min.", "r²SCAN single point (12 atoms, 100 k-points, spin-polarised, light settings): 36 s on 4 vCPUs (Intel Xeon).", "r²SCAN single point (24 atoms, 50 k-points, spin-polarised, light settings): 27 s on 16 vCPUs (Intel Xeon).", "r²SCAN single point with band energies, 2 runs (12 atoms, 192 k-points, spin-polarised): 30 s (bands at 31 k-points) and 52 s (bands at 85 k-points) on 16 vCPUs (Intel Xeon).", "r²SCAN single point with band energies (12 atoms, 30 k-points, bands at 12 k-points, spin-polarised): 19 s on 4 vCPUs (Intel Xeon).", "r²SCAN+SOC single point with band energies, 2 runs (12 atoms, 30 k-points): 25 s (bands at 12 k-points) and 59 s (with a search for the band edges over many further k-points) on 16 vCPUs (Intel Xeon).", "Together these used 6.6 vCPU-hours."]}}